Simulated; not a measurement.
{"formula": "LaBi2O4I", "space_group": "P4/mmm", "property": "surface energy and band edges", "of": {"face": "(1 0 2)", "termination": "O, with O at 0.36 Å and LaBi2I at 0.96 Å beneath it as cut"}, "method": {"name": "r²SCAN on a slab, with HSE06 for the band edges that are marked so", "program": "dft", "known_error": "In our tests on ten faces, ionisation energies were on average 0.4 eV off in HSE06 and 0.8 in r²SCAN, and up to 1.1 and 1.7 too low (MgO), and seven faces' affinities 0.3 and 0.4 eV off on average, and up to 0.9 and 1.2; the surface energy is untested."}, "notes": ["The band edges are the crystal's own, and leave out the face's states in the gap.", "The cut breaks 7.9 Bi–I (3.68 Å), 3.9 Bi–O (2.26 Å) and 3.9 La–O (2.51 Å) bonds per nm², for the two new faces together.", "The slab is bare and stoichiometric. A learned potential (PET-OMat) chose its cut and starting positions, from which r²SCAN relaxed it, with its middle held. A reconstruction may have been missed.", "The remaining notes are on the crystal's structure and ground state.", "The gap in r²SCAN is typically 20 to 30% too narrow, by our tests.", "With spin–orbit coupling a gap in r²SCAN is usually too narrow, so it needn't be nearer the real one than the gap without."], "caution": "Some of these results are doubtful; see the notes after them.", "structure": {"cell": {"a": 4.008, "c": 9.791}, "sites": [["La", "1a", 0, 0, 0], ["Bi", "2h", 0.5, 0.5, 0.2607], ["O", "4i", 0, 0.5, 0.1539], ["I", "1b", 0, 0, 0.5]], "relaxed_in": "r²SCAN", "starting_structure": "a measured one from the Crystallography Open Database", "slab": {"atoms": 48, "thickness_A": 18.6, "surface_cell": {"a": 4.01, "b": 12.65, "gamma": 90.0}}}, "values": {"surface_energy_J_per_m2": 0.49, "ionisation_energy_eV": 5.71, "electron_affinity_eV": 4.12, "ionisation_energy_hse06_eV": 6.02, "electron_affinity_hse06_eV": 4.03, "gap_at_face_eV": 0.99, "filled_surface_states_above_valence_top_eV": 0.6, "tensile_surface_stress_averaged_over_directions_N_per_m": 0.6, "outer_atoms_move_out_from_slab_middle_A": {"O": -0.34}}, "ground_state": {"method": "r²SCAN", "program": "dft", "energy_above_hull_meV_per_atom": 0, "magnetic_order": "none"}, "notes_on_the_results": {"notes": ["The surface stress isn't converged with thickness: a thinner slab gives 0.3 N/m.", "The values leave out spin–orbit coupling, which takes the crystal's gap from 1.59 to 1.20 eV, and can move both band edges."]}, "run_times": {"this_property": ["The learned potential PET-OMat, first guess at the structure, which DFT may not use (8 atoms): 9 s on 4 vCPUs (AMD EPYC).", "The learned potential PET-OMat, screening and relaxations of candidate slabs, 2 runs (at most 128 atoms): 75 s (1 face) and 5.6 min (13 faces) on 16 vCPUs (AMD EPYC).", "r²SCAN relaxation in a fixed cell, 4 runs (cell with vacuum): from 15 s (32 atoms, 9 k-points, 5 steps) to 33 s (48 atoms, 8 k-points, 7 steps) on 16 vCPUs (AMD EPYC), summing to 89 s.", "r²SCAN single point, 6 runs: from 8 s (16 atoms, 48 k-points) to 43 s (32 atoms, 10 k-points, cell with vacuum) on 4 vCPUs (AMD EPYC), summing to 2.3 min.", "r²SCAN single point, 2 runs (48 atoms, cell with vacuum): 19 s (16 k-points) and 22 s (10 k-points) on 16 vCPUs (AMD EPYC).", "r²SCAN single point with band energies, 2 runs (48 atoms, cell with vacuum): 36 s (16 k-points, bands at 17 k-points) and 48 s (10 k-points, bands at 21 k-points) on 16 vCPUs (AMD EPYC).", "r²SCAN single point with band energies, 2 runs (8 atoms, bands at 1 k-point): 6 s (75 k-points) and 7 s (64 k-points) on 4 vCPUs (AMD EPYC).", "HSE06 single point (8 atoms, 64 k-points): 13 s on 16 vCPUs (AMD EPYC).", "HSE06 single point, 2 runs (32 atoms, cell with vacuum): 32 s (3 k-points) and 38 s (9 k-points) on 16 vCPUs (AMD EPYC).", "Together these used 3.3 vCPU-hours.", "These runs were for 2 cuts of its faces together."]}}